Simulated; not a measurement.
{"formula": "Sc3FeCo2", "space_group": "P4/mmm", "property": "magnetic ordering temperature, exchange couplings and magnons", "method": {"name": "r²SCAN linear response, with a classical Monte Carlo", "program": "The DFT code and UppASD 6.0.2"}, "notes": ["The spins are turned slightly, with all the electrons free to relax, and the energy is mapped on E = −Σ J e·e over pairs of unit vectors, so a positive J favours parallel spins.", "The model leaves out anisotropy, which can hold a collinear order against a small gain.", "The Curie–Weiss temperature is much rougher than an ordering temperature, and can have the wrong sign where couplings compete.", "A coupling's neighbours are the number of such pairs that an atom of its first site has, on average.", "An element's sites are numbered as they come in the structure.", "The remaining notes are on the crystal's structure and ground state.", "r²SCAN puts the magnetic metals Cr, Fe and Co too low in energy beside many of their compounds, so one that has been made can seem unstable, most of all where that element is among its competing phases.", "r²SCAN can give a metal moments that are too large, or that the real one lacks, and can choose the wrong order."], "caution": "Some of these results are doubtful; see the notes after them.", "structure": {"cell": {"a": 3.134, "c": 9.849}, "sites": [["Sc", "1a", 0, 0, 0], ["Sc", "2g", 0, 0, 0.3175], ["Fe", "1d", 0.5, 0.5, 0.5], ["Co", "2h", 0.5, 0.5, 0.1615]], "relaxed_in": "r²SCAN", "starting_structure": "a calculated one from the Alexandria database"}, "values": {"curie_temperature_K": null, "mean_field_temperature_K": null, "curie_weiss_temperature_K": 1050, "model_keeps_the_order": false, "magnon_bandwidth_meV": null, "mean_spins_with_what_they_induce_μB": {"Fe": 1.98, "Co": 0.96}, "chief_couplings": [{"pair": "Fe–Fe", "distance_Å": 3.13, "neighbours": 4, "J_meV": 47.7}, {"pair": "Co–Co", "distance_Å": 3.13, "neighbours": 4, "J_meV": 25.4}, {"pair": "Co–Co", "distance_Å": 3.18, "neighbours": 1, "J_meV": 25.9}, {"pair": "Co–Co", "distance_Å": 6.27, "neighbours": 4, "J_meV": 10.8}, {"pair": "Fe–Co", "distance_Å": 3.33, "neighbours": 2, "J_meV": 33.4}, {"pair": "Fe–Co", "distance_Å": 4.58, "neighbours": 8, "J_meV": -2.3}, {"pair": "Fe–Co", "distance_Å": 6.52, "neighbours": 2, "J_meV": 12.3}]}, "ground_state": {"method": "r²SCAN", "program": "dft", "energy_above_hull_meV_per_atom": 82, "magnetic_order": "ferromagnetic"}, "notes_on_the_results": {"notes": ["In this calculation it is a metal. The moments on Sc1 (0.61 μB) and Sc2 (0.65 μB) count as induced, and not as spins. Induced moments are by Hirshfeld's partitioning. The spins of Co are given the atoms' own moments, by Hirshfeld's partitioning, since the DFT code's figure for the moment that turns with each is much smaller, or of the other sign. The magnons depend on that choice, and are rough.", "All of one atom's couplings add up to: Fe +311, Co +198 meV. The model fades them out between 12 and 24 Å, and each sum is of the faded ones, though the chief couplings are given whole.", "Cooled in UppASD, the model ends in another collinear order, 1.0 meV per spin below this order. That gain is 0.9% of the cooled state's energy. In that state the Co–Co pairs at 3.18 Å that are parallel in this order have a mean cosine of −1.00, and the Fe–Co pairs at 3.33 Å that are parallel in this order have a mean cosine of −1.00.", "In a classical Monte Carlo (UppASD) the cooled state orders at 753 K, against 1130 K in mean field. Since that state isn't the collinear order that was calculated, neither of its temperatures is given as a value. Couplings from small turns may not hold so far from the calculated order, so they suggest only that turning some spins would lower it. Pairs with the small moments of Co carry 73% of the couplings. Such moments change their size as they turn, which the model leaves out, so the temperatures are rough.", "The response is on a k-mesh of 972 points, with a smearing of 0.1 eV.", "A metal's distant couplings converge slowly. In our test on 142 metals of up to 16 atoms, by the force theorem, a k-mesh 1.5 times as fine, with the couplings faded out by 36 Å, changed the mean-field temperature by a median 1%. It changed those stiffnesses and magnon speeds that we would give as values by a median 3%, and one in ten by over 14%, and it reversed the order's stability against small turns in 9 of the metals."]}, "run_times": {"this_property": ["r²SCAN single point (6 atoms, 144 k-points, spin-polarised, light settings): 13 s on 4 vCPUs (Intel Xeon).", "r²SCAN single point with exchange couplings (6 atoms, 972 k-points, spin-polarised): 7.7 min on 8 vCPUs (Intel Xeon).", "UppASD, classical Heisenberg Monte Carlo temperature scan with the model's ground state (3 spins and 2,689 couplings per cell, supercells of some thousands of spins): 16 min on 4 vCPUs (AMD EPYC).", "Together these used 2.1 vCPU-hours."]}}